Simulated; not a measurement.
{"formula": "KMgCo2Cl8", "space_group": "P-1", "property": "effective masses", "method": {"name": "r²SCAN+U+rVV10 without spin–orbit coupling or phonons, as the bare bands' conductivity masses, averaged over each edge's carriers at 300 K", "program": "The DFT code and BoltzTraP2 26.3.1"}, "notes": ["A carrier's mass is the harmonic mean over directions.", "The distance to the next band is the least at one k-point, among the states within 0.1 eV of the edge.", "The moments are held in their order, which a real crystal may have lost at 300 K. Another order, even of nearly the same energy, can halve or double a heavy mass.", "Values are capped at 50 mₑ. A heavier mass is only rough, and the interpolation's noise can make it far too light.", "These masses can depend strongly on the U, and with the same U two codes differed by a quarter in one of our tests. Real carriers in such a crystal may hop as small polarons, which are left out.", "The remaining notes are on the crystal's structure and ground state.", "In our tests on five chlorides and bromides, the gap in r²SCAN with a U was up to 1.5 eV too narrow.", "r²SCAN+U+rVV10 can choose the wrong magnetic order, or give one to a crystal that really has none."], "caution": "Some of these results are doubtful; see the notes after them.", "values": {"electron_mass_mₑ": 15, "electron_masses_by_direction_mₑ": {"at 17° from the normal to the ab plane": 8.6, "at 14° from b": 13, "at 6° from the normal to the bc plane": "over 50"}, "electron_density_of_states_mass_mₑ": 9.1, "effective_density_of_conduction_states_at_300_K_per_cm3": 6.9e+20, "distance_to_the_next_conduction_band_of_its_spin_eV": 2.62, "hole_mass_mₑ": 6.1, "hole_masses_by_direction_mₑ": {"at 18° from b": 3.0, "at 8° from [01−1]": 11, "at 8° from the normal to the bc plane": 16}, "hole_density_of_states_mass_mₑ": 4.7, "effective_density_of_valence_states_at_300_K_per_cm3": 2.5e+20, "distance_to_the_next_valence_band_of_its_spin_eV": 0.11}, "structure": {"cell": {"a": 6.132, "b": 6.229, "c": 9.269, "alpha": 72.05, "beta": 73.11, "gamma": 60.58}, "sites": [["K", "1a", 0, 0, 0], ["Mg", "1h", 0.5, 0.5, 0.5], ["Co", "2i", 0.247, 0.2388, 0.2608], ["Cl", "2i", 0.1284, 0.7749, 0.6703], ["Cl", "2i", 0.2161, 0.5737, 0.3256], ["Cl", "2i", 0.3436, 0.2962, 0.0073], ["Cl", "2i", 0.4332, 0.1291, 0.6586]], "relaxed_in": "r²SCAN+U+rVV10 (U = 2.3 eV on Co)", "starting_structure": "a calculated one from the Alexandria database"}, "ground_state": {"method": "r²SCAN+U+rVV10", "program": "dft", "energy_above_hull_meV_per_atom": 101, "magnetic_order": "antiferromagnetic", "kind_of_order_is_decided_in_this_method": false}, "notes_on_the_results": {"notes": ["Electrons: 8.63 mₑ at 17° from the normal to the ab plane, 12.8 at 14° from b and 80 at 6° from the normal to the bc plane, with a harmonic mean of 14.5. Their density-of-states mass, with all bands and valleys, is 9.09 mₑ. At the edge's own wavevector, the next band of its spin lies 2.67 eV higher. Among the states within 0.1 eV of the edge, that vertical distance falls to about 2.62 eV.", "The gap of these bands, 0.12 eV, is well under HSE06's, 0.41, but HSE06 can overstate the gaps of such compounds, so either may be the nearer.", "The real crystal may be a metal, without these band edges.", "The magnetic cell is twice as large as the crystal's primitive cell. That folds the bands, so the next band can be the same one, brought from another wavevector.", "The remaining notes are on the crystal's structure and ground state.", "The crystal's relaxation began in space group R-3 with 12 atoms in the primitive cell, and didn't keep that symmetry.", "The magnetic order is undecided, since the lowest states are too close to rank with confidence."], "on_the_method": {"known_error": "We have no test on magnets or on bands as narrow as its electrons' and holes', whose masses depend strongly on the functional and the U, and whose real carriers often hop as small polarons."}}, "run_times": {"this_property": ["r²SCAN+U+rVV10 single point with band energies, 5 runs (24 atoms, 200 k-points, spin-polarised): from 41 s (bands at 52 k-points) to 3.0 min (bands at 304 k-points) on 16 vCPUs, summing to 8.3 min.", "BoltzTraP2, band interpolation and Boltzmann transport (24 atoms, 12 bands, 383 irreducible k-points): 5 s on 4 vCPUs (Intel Xeon).", "Together these used 2.2 vCPU-hours."]}}